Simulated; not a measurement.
{"subject": "Segregation of H as an interstitial to the Σ9 (221)[1-10] symmetric tilt boundary of NiAl (CsCl type)", "series": ["Guests as interstitials at the Σ9 (221)[1-10] symmetric tilt boundary of NiAl (CsCl type), in which the guest changes", "H as an interstitial at the grain boundaries of NiAl (CsCl type), in which the boundary changes"], "method": "Plane-wave PAW r²SCAN, at a cutoff of 510 eV, with no spin–orbit coupling, zero-point energy or entropy. The periodic cell has 168 sites and one guest for every 0.74 nm² of the boundary, 8.6 Å from its images. Its size is fixed, and its second boundary, whose atoms are held, is 13.9 Å away. The learned potential PET-MAD proposed forms at the boundary from 66 starts. r²SCAN relaxed 10 of those forms, mostly the likeliest to be lowest. The perfect crystal, in a cell of 128 sites, was searched likewise. Throughout, the perfect crystal included, the guest is an added atom. It may prefer another sort of site, which isn't compared here. A guest beside a vacancy wasn't tried, and a large one may lie lower there. Relaxations ran to 0.015 eV/Å, looser than the program's default, on 5 k-points with a Gaussian smearing of 0.25 eV. Each energy is a single point on 30 k-points, at a smearing of 0.15 eV, with a search for lower electronic states, extrapolated to no smearing. In those the program solves a few k-points and interpolates to the rest, which isn't its default, and the search's trials take a coarser mesh. The other cells' meshes are about as dense. The other methods are such single points on r²SCAN's lowest structures, scaled to their own volume of NiAl: PBEsol (480 eV, lengths × 0.9993) and RPBE (480 eV, lengths × 1.0186). Neighbours are an element's atoms up to 1.25 times as far as its nearest. A segregation energy is a form's energy less that of the guest's lowest form in the perfect crystal, so a negative one means that the boundary binds it. Whether the guest would dissolve or precipitate isn't tested.", "known_errors": "In our tests on 6 cases in conducting compounds, twice the area moved the lowest segregation energy by 0.03 eV on average (3% of the mean size, and at most 0.05 eV), and the change in the work of separation by 0.02 eV on average (2% of the mean size, and at most 0.03 eV). Harder searches on other potentials found a form over 0.05 eV lower, in the bulk or at the boundary, in 1 of 20 random cases, and on the faces in 1 of 20. The wider cells were of NiAl, RuAl and TiN, the searches were in those, ZrN and TaN, and neither had a silicide or an antisite. An added guest in a conducting compound has many forms. ", "lab_check": "Too few measurements could be compared to pass or fail our segregation energies in conducting compounds. Against the only one, a loosely measured free energy in NiAl, r²SCAN bound the guest too strongly, by 438% of the measured size.", "clean_boundary": {"method": "r²SCAN", "crystal": "CsCl type", "sigma": 9, "disorientation_deg": 38.94, "energy_J_m2": 1.198, "excess_volume_A": 0.5, "roomiest_hole_radius_A": 2.11, "roomiest_hole_radius_in_the_bulk_A": 1.6, "repeat_in_coincidence_cells": 1, "found_by": "A search of 5,180 trials on interatomic potentials, ranked by the learned PET-MAD, varied the grains' slide, the boundary's number of atoms and its repeat, at the crystal's composition. r²SCAN relaxed the lowest candidates, and this is the lowest of those that ended soundly, or the simplest that ties with it. Another form lies within 3% of its energy."}, "in_the_perfect_crystal": [{"form": "interstitial", "r²SCAN": {"nearest_site_of_the_clean_cell_A": 1.43, "guest_to_neighbours_A": {"Ni": [1.57, 1.57], "Al": [2.06, 2.06, 2.06, 2.06]}, "guest_Voronoi_volume_A3": 6.7, "largest_move_of_the_host_A": 0.14, "guest_Bader_charge_e": -0.65}}], "at_the_boundary": [{"form": "interstitial, 1.6 Å from the plane", "such_places_per_nm2": 8.13, "r²SCAN": {"nearest_site_of_the_clean_cell_A": 1.58, "guest_to_neighbours_A": {"Ni": [1.6, 1.6], "Al": [2.01, 2.04, 2.12]}, "guest_Voronoi_volume_A3": 7.8, "largest_move_of_the_host_A": 0.12, "guest_Bader_charge_e": -0.61, "segregation_energy_eV": -0.57}}, {"form": "interstitial, 1.6 Å from the plane", "such_places_per_nm2": 8.13, "r²SCAN": {"nearest_site_of_the_clean_cell_A": 1.59, "guest_to_neighbours_A": {"Ni": [1.6, 1.63], "Al": [1.91, 1.95]}, "guest_Voronoi_volume_A3": 8.5, "largest_move_of_the_host_A": 0.19, "guest_Bader_charge_e": -0.61, "segregation_energy_eV": -0.56}}, {"form": "interstitial, 0.2 Å from the plane", "such_places_per_nm2": 4.06, "r²SCAN": {"nearest_site_of_the_clean_cell_A": 1.49, "guest_to_neighbours_A": {"Ni": [1.5], "Al": [2.06, 2.07, 2.11, 2.11, 2.34]}, "guest_Voronoi_volume_A3": 8.6, "largest_move_of_the_host_A": 0.1, "guest_Bader_charge_e": -0.72, "segregation_energy_eV": -0.54}}, {"form": "interstitial, 2.4 Å from the plane", "such_places_per_nm2": 8.13, "r²SCAN": {"nearest_site_of_the_clean_cell_A": 1.64, "guest_to_neighbours_A": {"Ni": [1.66, 1.67, 1.75], "Al": [2.0, 2.05, 2.31]}, "guest_Voronoi_volume_A3": 6.8, "largest_move_of_the_host_A": 0.11, "guest_Bader_charge_e": -0.54, "segregation_energy_eV": -0.45}}, {"form": "interstitial, on the plane", "such_places_per_nm2": 4.06, "r²SCAN": {"nearest_site_of_the_clean_cell_A": 1.59, "guest_to_neighbours_A": {"Ni": [1.53], "Al": [1.97, 2.14, 2.14, 2.25]}, "guest_Voronoi_volume_A3": 9.4, "largest_move_of_the_host_A": 0.1, "guest_Bader_charge_e": -0.65, "segregation_energy_eV": -0.41}}, {"form": "interstitial, 2.4 Å from the plane", "such_places_per_nm2": 8.13, "r²SCAN": {"nearest_site_of_the_clean_cell_A": 1.56, "guest_to_neighbours_A": {"Ni": [1.63, 1.65, 1.68], "Al": [2.06, 2.07, 2.33]}, "guest_Voronoi_volume_A3": 6.7, "largest_move_of_the_host_A": 0.11, "guest_Bader_charge_e": -0.5, "segregation_energy_eV": -0.38}}], "lowest_form": {"segregation_energy_eV": {"r²SCAN": -0.57, "PBEsol": -0.53, "RPBE": -0.52}, "agreement": "The methods agree on the sign. In r²SCAN, PBEsol and RPBE the boundary binds the guest. They span 0.05 eV, or 9% of the largest."}, "cohesion": {"method": "The cell is parted at a weak cut, though not the weakest, by 13 Å of vacuum, with a dipole correction, and relaxed. The change in the work of separation is the guest's energy on the faces less that in its lowest form at the boundary (Rice and Wang's measure), so a positive one strengthens it and a negative one embrittles it. This is ideal brittle parting, with no plasticity, and it matters only as far as the guest gathers there. r²SCAN relaxed 4 of the potential's forms on the faces.", "lab_check": "Too few measurements could be compared to pass or fail our changes to cohesion in conducting compounds. r²SCAN had the right sign for 0 of 2 guests that mechanical tests find to strengthen NiAl's boundaries, or for 2 of 2 with the guest left where the cut finds it. No other compound was checked.", "with_the_guest_in_its_lowest_form_on_or_just_under_either_face": {"form": "added, 1.1 Å beyond the outermost plane of a face that ends in Ni", "r²SCAN": {"guest_to_neighbours_A": {"Ni": [1.6, 1.66]}, "largest_move_of_the_host_A": 0.12, "guest_Bader_charge_e": -0.31, "change_in_work_function_eV": 0.19, "segregation_energy_eV": -1.5}, "change_in_work_of_separation_eV_per_guest": {"r²SCAN": -0.93, "PBEsol": -0.81, "RPBE": -0.82}, "at_this_coverage": {"r²SCAN": {"J_m2": -0.2, "percent_of_the_clean_work": -5.0}}, "agreement": "The methods agree on the sign. In r²SCAN, PBEsol and RPBE it lowers the work of this parting, which may not be the easiest. They span 0.12 eV, or 13% of the largest."}, "with_the_guest_left_where_that_cut_finds_it": "That cut misses the guest, which stays 2.7 Å under a face."}, "structure": {"about": "The lowest form at the boundary, relaxed in r²SCAN, in Å, from the guest outwards. The boundary is normal to z.", "cell": [[6.075, 6.075, 0.0], [-6.075, 6.075, 0.0], [0.0, 0.0, 27.729]], "atoms": "H 0.00 0.00 0.00; Ni 0.81 -0.76 -1.15; Ni 0.82 1.36 0.24; Al 0.85 -1.10 1.45; Al -1.26 0.77 -1.41; Al -1.22 0.97 1.44; Al -1.23 -2.12 -0.63; Ni 0.80 2.02 -2.11; Ni 0.82 0.80 2.98; Ni -1.21 2.96 0.07; Al 2.83 0.75 -1.36; Ni 0.83 -3.13 0.08; Ni -1.19 -0.86 2.92; Al 2.85 0.91 1.40; Ni -1.22 -1.30 -2.93; Ni -3.22 1.34 0.22; Ni -3.22 -0.74 -1.14; Al 0.80 0.02 -3.45; Al 2.84 -2.04 -0.60; Al -3.21 -1.02 1.34; Al 0.83 3.04 1.94; Al 0.80 -2.73 -2.47; Al -1.22 -3.05 1.94; Ni 2.82 2.94 0.09; Al 0.81 4.04 -0.60; Ni 2.85 -0.87 2.92; Ni 2.82 -1.30 -2.93; Ni -1.22 1.38 -3.89; Al -1.22 3.37 -2.47; Ni -3.26 2.01 -2.09; Al -1.20 1.73 3.94; Ni -3.23 0.80 2.99; Al 2.87 -3.06 1.94; Al 0.82 -1.49 4.41; Al -3.24 0.01 -3.45; Ni -1.22 -4.12 -2.11; Ni -1.21 -4.72 0.23; Al -3.24 -2.73 -2.46; Ni 2.83 1.36 -3.88; Ni 4.86 -0.72 -1.15; Al 2.85 1.73 3.92; Al 4.88 -1.02 1.35; Al 0.81 2.72 -4.41; Ni 0.80 -2.02 -4.84; Al 0.82 -5.15 1.40; Ni -1.20 -2.96 4.37; Ni 0.83 3.12 4.37; Ni -1.20 -0.35 5.30; Al -5.26 0.74 -1.35; Al -1.22 -0.67 -5.32; Al -3.22 -1.49 4.38; Ni 0.81 4.77 -2.94; Al -1.22 -3.36 -4.40; Ni 4.87 0.80 2.97; Al 0.82 1.06 5.64; Al 0.82 -4.34 3.92; Ni 0.81 0.69 -5.83; Al 4.85 -0.01 -3.47; Ni 2.85 -2.96 4.38; Ni 2.85 -0.35 5.30; Ni 0.82 5.22 2.92; Al 2.83 -0.67 -5.33; Al -3.25 2.73 -4.41; Ni -3.24 -2.02 -4.84; Ni 0.81 -4.73 -3.88; Ni -1.22 4.05 -4.86; Al -1.20 4.58 4.38; Al -3.23 1.06 5.65; Ni -3.24 0.69 -5.83; Al -1.22 2.03 -6.29; Ni -1.20 2.51 6.18; Al -1.20 -2.28 6.67; Ni 0.82 -3.57 6.17; Ni 0.82 -0.92 7.08; Al 2.83 2.03 -6.29; Ni 2.85 2.50 6.17; Al 0.81 -1.33 -7.20; Ni -1.22 -2.69 -6.80; Ni -5.25 -0.35 5.29; Al 0.81 -4.05 -6.29; Al -5.27 -0.67 -5.33; Al 4.87 1.05 5.64; Al 2.84 -2.28 6.68; Ni 4.86 0.68 -5.83; Ni 0.81 3.39 -6.81; Al -1.20 0.44 7.59; Al 0.82 3.79 6.67; Ni -1.22 -0.04 -7.71; Ni -3.23 -0.93 7.07; Ni 2.83 -2.69 -6.81; Al -3.24 -1.33 -7.20; Al 2.85 0.44 7.59; Ni 2.83 -0.04 -7.71; Ni 0.82 1.77 8.05; Al 0.81 1.41 -8.24; Ni 4.87 -0.92 7.07; Al -1.22 4.74 -7.21; Ni -3.23 1.77 8.05; Al -3.24 1.41 -8.23; Al 0.82 -2.95 8.55; Ni -1.22 2.81 -8.58; Al -1.21 3.13 8.55; Ni -1.20 -4.30 8.04; Ni 0.81 -3.26 -8.58; Al -5.25 0.43 7.59; Ni -1.21 -1.60 9.03; Ni -5.27 -0.04 -7.71; Ni 2.84 2.81 -8.58; Al 0.82 -0.26 9.47; Al 2.84 3.13 8.55; Al -1.21 -4.67 -8.23; Ni 0.81 -0.65 -9.50; Ni 2.84 -1.59 9.04; Al -1.21 -2.12 -9.50; Al -3.23 -0.26 9.47; Al -1.21 0.73 -9.96; Ni -3.24 -0.65 -9.50; Ni 0.82 4.48 9.03; Ni -1.21 1.10 10.00; Al 2.84 -2.12 -9.50; Al 0.81 3.96 -9.50; Al 2.84 0.73 -9.96; Ni 2.84 1.10 10.00; Al 4.87 -0.26 9.47; Ni 4.86 -0.65 -9.50; Al 0.82 2.45 10.42; Ni 0.81 1.67 -10.89; Al -1.21 -3.63 10.42; Al -3.23 2.45 10.42; Ni 0.82 -4.98 10.00; Ni 0.81 -2.31 10.94; Al -5.26 0.73 -9.96; Ni 0.81 -2.74 -10.96; Ni -3.24 1.67 -10.89; Al -1.21 -0.90 11.41; Ni -1.21 3.33 -10.96; Ni -1.21 3.76 10.94; Ni -3.23 -2.31 10.94; Ni -3.24 -2.74 -10.96; Al 2.84 -0.90 11.41; Ni -1.21 -4.41 -10.89; Ni 0.81 0.46 11.79; Al 0.81 -0.56 -11.93; Ni -3.24 0.46 11.79; Al -3.24 -0.56 -11.93; Al 0.82 5.18 11.41; Al -1.21 1.55 -12.48; Al -1.21 1.72 12.51; Ni 4.87 0.46 11.79; Al -1.21 -2.58 -12.52; Al 2.84 1.55 -12.48; Al 4.86 -0.56 -11.93; Al 2.84 1.72 12.51; Al 0.81 3.49 -12.52; Al 2.84 -2.58 -12.52; Ni -1.21 -2.89 12.73; Ni 0.81 3.19 12.73; Al 0.81 -4.35 12.51; Al 0.81 -4.52 -12.48; Ni 2.84 -2.89 12.73; Al 0.81 -1.58 13.27; Ni 0.81 1.12 -13.63; Al -3.24 -1.58 13.27; Ni -1.21 -0.49 -13.80; Ni -3.24 1.12 -13.63; Al -1.21 4.50 13.27; Ni 2.84 -0.49 -13.80; Ni 4.86 1.12 -13.63; Ni -5.26 -0.49 -13.80"}, "run_times": ["relaxations with the learned potential PET-MAD, which propose the guest's sites, 3 runs (128 to 168 atoms): 160 to 212 s each on 16 vCPUs (AMD EPYC).", "r²SCAN relaxation, 14 runs (128 to 169 atoms): 128 to 424 s each on 8 vCPUs (AMD EPYC, Intel Xeon).", "r²SCAN single point, with a search for lower electronic states, in the DFT code, 10 runs (128 to 169 atoms): 36 to 79 s each on one H200.", "r²SCAN single point, with a search for lower electronic states, in the DFT code (129 atoms): 39 s on one H100.", "PBEsol stresses of the perfect crystal, for its lattice, in the DFT code (2 atoms): 5 s on 16 vCPUs (AMD EPYC).", "PBEsol single point, with a search for lower electronic states, in the DFT code, 5 runs (128 to 169 atoms): 19 to 48 s each on one H200.", "RPBE stresses of the perfect crystal, for its lattice, in the DFT code (2 atoms): 7 s on 16 vCPUs (AMD EPYC).", "RPBE single point, with a search for lower electronic states, in the DFT code, 2 runs (128 to 129 atoms): 23 to 24 s each on one H100.", "r²SCAN single point, with a search for lower electronic states, in the DFT code (168 atoms): 959 s on 16 vCPUs (AMD EPYC).", "PBEsol single point, with a search for lower electronic states, in the DFT code, 2 runs (168 to 169 atoms): 491 to 492 s each on 16 vCPUs (AMD EPYC).", "RPBE single point, with a search for lower electronic states, in the DFT code, 2 runs (168 to 169 atoms): 542 to 892 s each on 16 vCPUs (AMD EPYC, Intel Xeon).", "r²SCAN relaxation, 2 runs (168 atoms): 268 to 281 s each on 16 vCPUs (AMD EPYC, Intel Xeon).", "r²SCAN relaxation, 4 runs (169 atoms): 11 to 18 s each on one H200.", "r²SCAN single point, with a search for lower electronic states, in the DFT code, in which at least one calculation stopped for want of memory, 2 runs (169 atoms): 1,379 to 1,522 s each on 16 vCPUs (AMD EPYC).", "RPBE single point, with a search for lower electronic states, in the DFT code, 3 runs (168 to 169 atoms): 34 to 37 s each on one H200."]}